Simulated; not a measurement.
{"series": "water at one passivated site (at H183, a dangling bond on Si, backed by three C) in a stack of SiO₂ on the polar faces of 4H-SiC, by the passivant", "what_changes": "the passivant", "about": "These values are gathered from the members' own records, and the series may have further members that aren't given here. A pair of members is compared in the methods that have both. The methods disagree on it if two put it in opposite orders, each by more than any stated margin, and it's otherwise too close to tell if one is within that margin. Signs are counted likewise. A percentage is null where the mean size is within the margin. Agreement between methods doesn't show that they're right.", "quantities": [{"quantity": "the barrier from the start, in eV", "methods_and_checks": [{"for": ["Cl", "F"], "about": "Plane-wave PAW DFT, with waves that fade out about a cutoff of 510 eV and end at 561, the one k-point (¼, ¼, ¼) and 0.01 eV of Gaussian smearing. A learned potential proposed each route, and r²SCAN and HSE06 each relaxed its ends and its elastic band, unless a member's note says otherwise. The other hybrids are single points on HSE06's path, and the other functionals on r²SCAN's. Each member has its own lowest route, so the partner atoms can differ, as well as what the series changes. A route has a start and an end. Each is this route's own local minimum, with the reactants or the products side by side, and their lowest form can lie well under it. A site alone was relaxed once from the clean stack's structure, with no search for lower forms. Against 10 measured activation energies of H₂'s reaction with dangling bonds and of the H's loss, with zero-point terms, HSE06 was 0.35 eV off on average (16% of their size). That missed our marks, but beat predicting no change between like cases. The others' mean misses were: HISS 0.36 eV (17%), r²SCAN 0.39 eV (18%). At the Si and Ge of a channel, its barriers counted from H₂ in the gas were on average 0.33 eV too low (21%), and its energies to free an H atom 0.48 eV too high (18%). Some of the measured barriers count from H₂ dissolved in the oxide, which could move that first error by 0.1 eV (6%) either way. Those are all in Si, SiGe, SiC or SiO₂, and no other material's, passivant's or step's energy was checked."}, {"for": ["H"], "about": "Plane-wave PAW DFT, with waves that fade out about a cutoff of 510 eV and end at 561, the one k-point (¼, ¼, ¼) and 0.01 eV of Gaussian smearing. A learned potential proposed each route, and r²SCAN and HSE06 each relaxed its ends and its elastic band, unless a member's note says otherwise. The other hybrids are single points on HSE06's path, and the other functionals on r²SCAN's. Each member has its own lowest route, so the partner atoms can differ, as well as what the series changes. A route has a start and an end. Each is this route's own local minimum, with the reactants or the products side by side, and their lowest form can lie well under it. Against 10 measured activation energies of H₂'s reaction with dangling bonds and of the H's loss, with zero-point terms, HSE06 was 0.35 eV off on average (16% of their size). That missed our marks, but beat predicting no change between like cases. The others' mean misses were: HISS 0.36 eV (17%), r²SCAN 0.39 eV (18%). At the Si and Ge of a channel, its barriers counted from H₂ in the gas were on average 0.33 eV too low (21%), and its energies to free an H atom 0.48 eV too high (18%). Some of the measured barriers count from H₂ dissolved in the oxide, which could move that first error by 0.1 eV (6%) either way. Those are all in Si, SiGe, SiC or SiO₂, and no other material's, passivant's or step's energy was checked."}], "members": [{"member": "Cl", "note": "In HSE06 and r²SCAN the program warned that an end may lie above its minimum, which would make the barrier from it too low. In r²SCAN the path dips at least 0.09 eV under its end on that side of the top, so the barrier from that dip is higher.", "HSE06": 1.69, "HISS": 1.74, "r²SCAN": 1.52, "r²SCAN+rVV10": 1.49, "RPBE": 1.57}, {"member": "F", "note": "In HSE06 the step between the relaxed ends differs from its name, as Si211–O284 also breaks. The two paths differ in whether Si211–O284 changes, so some of the functionals' spread may come from that.", "HSE06": 2.67, "HISS": 2.83, "r²SCAN": 2.65, "r²SCAN+rVV10": 2.61, "RPBE": 2.55}, {"member": "H", "HSE06": 2.07, "HISS": 2.19, "r²SCAN": 1.92, "r²SCAN+rVV10": 1.89, "RPBE": 1.9}], "agreement": {"margin": 0.05, "all methods": {"on_each_member's_sign": {"agree": 3, "disagree": 0}, "on_each_pair's_order": {"agree": 3, "disagree": 0}}, "HISS against HSE06": {"on_each_member's_sign": {"agree": 3, "disagree": 0}, "on_each_pair's_order": {"agree": 3, "disagree": 0}, "mean_difference": 0.11, "mean_absolute_difference_as_percent_of_the_mean_size": 5.1, "mean_absolute_difference_in_changes_between_members_as_percent_of_their_mean_size": 11.2}, "r²SCAN against HSE06": {"on_each_member's_sign": {"agree": 3, "disagree": 0}, "on_each_pair's_order": {"agree": 3, "disagree": 0}, "mean_difference": -0.113, "mean_absolute_difference_as_percent_of_the_mean_size": 5.3, "mean_absolute_difference_in_changes_between_members_as_percent_of_their_mean_size": 15.3}, "r²SCAN+rVV10 against HSE06": {"on_each_member's_sign": {"agree": 3, "disagree": 0}, "on_each_pair's_order": {"agree": 3, "disagree": 0}, "mean_difference": -0.147, "mean_absolute_difference_as_percent_of_the_mean_size": 6.8, "mean_absolute_difference_in_changes_between_members_as_percent_of_their_mean_size": 14.3}, "RPBE against HSE06": {"on_each_member's_sign": {"agree": 3, "disagree": 0}, "on_each_pair's_order": {"agree": 3, "disagree": 0}, "mean_difference": -0.137, "mean_absolute_difference_as_percent_of_the_mean_size": 6.4, "mean_absolute_difference_in_changes_between_members_as_percent_of_their_mean_size": 5.1}}}, {"quantity": "the reverse barrier, in eV", "methods_and_checks": [{"for": ["Cl", "F"], "about": "Plane-wave PAW DFT, with waves that fade out about a cutoff of 510 eV and end at 561, the one k-point (¼, ¼, ¼) and 0.01 eV of Gaussian smearing. A learned potential proposed each route, and r²SCAN and HSE06 each relaxed its ends and its elastic band, unless a member's note says otherwise. The other hybrids are single points on HSE06's path, and the other functionals on r²SCAN's. Each member has its own lowest route, so the partner atoms can differ, as well as what the series changes. A route has a start and an end. Each is this route's own local minimum, with the reactants or the products side by side, and their lowest form can lie well under it. A site alone was relaxed once from the clean stack's structure, with no search for lower forms. Against 10 measured activation energies of H₂'s reaction with dangling bonds and of the H's loss, with zero-point terms, HSE06 was 0.35 eV off on average (16% of their size). That missed our marks, but beat predicting no change between like cases. The others' mean misses were: HISS 0.36 eV (17%), r²SCAN 0.39 eV (18%). At the Si and Ge of a channel, its barriers counted from H₂ in the gas were on average 0.33 eV too low (21%), and its energies to free an H atom 0.48 eV too high (18%). Some of the measured barriers count from H₂ dissolved in the oxide, which could move that first error by 0.1 eV (6%) either way. Those are all in Si, SiGe, SiC or SiO₂, and no other material's, passivant's or step's energy was checked."}, {"for": ["H"], "about": "Plane-wave PAW DFT, with waves that fade out about a cutoff of 510 eV and end at 561, the one k-point (¼, ¼, ¼) and 0.01 eV of Gaussian smearing. A learned potential proposed each route, and r²SCAN and HSE06 each relaxed its ends and its elastic band, unless a member's note says otherwise. The other hybrids are single points on HSE06's path, and the other functionals on r²SCAN's. Each member has its own lowest route, so the partner atoms can differ, as well as what the series changes. A route has a start and an end. Each is this route's own local minimum, with the reactants or the products side by side, and their lowest form can lie well under it. Against 10 measured activation energies of H₂'s reaction with dangling bonds and of the H's loss, with zero-point terms, HSE06 was 0.35 eV off on average (16% of their size). That missed our marks, but beat predicting no change between like cases. The others' mean misses were: HISS 0.36 eV (17%), r²SCAN 0.39 eV (18%). At the Si and Ge of a channel, its barriers counted from H₂ in the gas were on average 0.33 eV too low (21%), and its energies to free an H atom 0.48 eV too high (18%). Some of the measured barriers count from H₂ dissolved in the oxide, which could move that first error by 0.1 eV (6%) either way. Those are all in Si, SiGe, SiC or SiO₂, and no other material's, passivant's or step's energy was checked."}], "members": [{"member": "Cl", "note": "In HSE06 and r²SCAN the program warned that an end may lie above its minimum, which would make the barrier from it too low. In r²SCAN the path dips at least 0.09 eV under its end on that side of the top, so the barrier from that dip is higher.", "HSE06": 1.92, "HISS": 2.05, "r²SCAN": 1.8, "r²SCAN+rVV10": 1.77, "RPBE": 1.71}, {"member": "F", "note": "In HSE06 the step between the relaxed ends differs from its name, as Si211–O284 also breaks. The two paths differ in whether Si211–O284 changes, so some of the functionals' spread may come from that.", "HSE06": 2.27, "HISS": 2.4, "r²SCAN": 2.22, "r²SCAN+rVV10": 2.18, "RPBE": 2.2}, {"member": "H", "HSE06": 2.07, "HISS": 2.2, "r²SCAN": 2.0, "r²SCAN+rVV10": 1.98, "RPBE": 1.86}], "agreement": {"margin": 0.05, "all methods": {"on_each_member's_sign": {"agree": 3, "disagree": 0}, "on_each_pair's_order": {"agree": 3, "disagree": 0}}, "HISS against HSE06": {"on_each_member's_sign": {"agree": 3, "disagree": 0}, "on_each_pair's_order": {"agree": 3, "disagree": 0}, "mean_difference": 0.13, "mean_absolute_difference_as_percent_of_the_mean_size": 6.2, "mean_absolute_difference_in_changes_between_members_as_percent_of_their_mean_size": 0.0}, "r²SCAN against HSE06": {"on_each_member's_sign": {"agree": 3, "disagree": 0}, "on_each_pair's_order": {"agree": 3, "disagree": 0}, "mean_difference": -0.08, "mean_absolute_difference_as_percent_of_the_mean_size": 3.8, "mean_absolute_difference_in_changes_between_members_as_percent_of_their_mean_size": 20.0}, "r²SCAN+rVV10 against HSE06": {"on_each_member's_sign": {"agree": 3, "disagree": 0}, "on_each_pair's_order": {"agree": 3, "disagree": 0}, "mean_difference": -0.11, "mean_absolute_difference_as_percent_of_the_mean_size": 5.3, "mean_absolute_difference_in_changes_between_members_as_percent_of_their_mean_size": 17.1}, "RPBE against HSE06": {"on_each_member's_sign": {"agree": 3, "disagree": 0}, "on_each_pair's_order": {"agree": 3, "disagree": 0}, "mean_difference": -0.163, "mean_absolute_difference_as_percent_of_the_mean_size": 7.8, "mean_absolute_difference_in_changes_between_members_as_percent_of_their_mean_size": 40.0}}}, {"quantity": "the reaction energy, in eV", "methods_and_checks": [{"for": ["Cl", "F"], "about": "Plane-wave PAW DFT, with waves that fade out about a cutoff of 510 eV and end at 561, the one k-point (¼, ¼, ¼) and 0.01 eV of Gaussian smearing. A learned potential proposed each route, and r²SCAN and HSE06 each relaxed its ends and its elastic band, unless a member's note says otherwise. The other hybrids are single points on HSE06's path, and the other functionals on r²SCAN's. Each member has its own lowest route, so the partner atoms can differ, as well as what the series changes. A route has a start and an end. Each is this route's own local minimum, with the reactants or the products side by side, and their lowest form can lie well under it. A site alone was relaxed once from the clean stack's structure, with no search for lower forms. Against 10 measured activation energies of H₂'s reaction with dangling bonds and of the H's loss, with zero-point terms, HSE06 was 0.35 eV off on average (16% of their size). That missed our marks, but beat predicting no change between like cases. The others' mean misses were: HISS 0.36 eV (17%), r²SCAN 0.39 eV (18%). At the Si and Ge of a channel, its barriers counted from H₂ in the gas were on average 0.33 eV too low (21%), and its energies to free an H atom 0.48 eV too high (18%). Some of the measured barriers count from H₂ dissolved in the oxide, which could move that first error by 0.1 eV (6%) either way. Those are all in Si, SiGe, SiC or SiO₂, and no other material's, passivant's or step's energy was checked."}, {"for": ["H"], "about": "Plane-wave PAW DFT, with waves that fade out about a cutoff of 510 eV and end at 561, the one k-point (¼, ¼, ¼) and 0.01 eV of Gaussian smearing. A learned potential proposed each route, and r²SCAN and HSE06 each relaxed its ends and its elastic band, unless a member's note says otherwise. The other hybrids are single points on HSE06's path, and the other functionals on r²SCAN's. Each member has its own lowest route, so the partner atoms can differ, as well as what the series changes. A route has a start and an end. Each is this route's own local minimum, with the reactants or the products side by side, and their lowest form can lie well under it. Against 10 measured activation energies of H₂'s reaction with dangling bonds and of the H's loss, with zero-point terms, HSE06 was 0.35 eV off on average (16% of their size). That missed our marks, but beat predicting no change between like cases. The others' mean misses were: HISS 0.36 eV (17%), r²SCAN 0.39 eV (18%). At the Si and Ge of a channel, its barriers counted from H₂ in the gas were on average 0.33 eV too low (21%), and its energies to free an H atom 0.48 eV too high (18%). Some of the measured barriers count from H₂ dissolved in the oxide, which could move that first error by 0.1 eV (6%) either way. Those are all in Si, SiGe, SiC or SiO₂, and no other material's, passivant's or step's energy was checked."}], "members": [{"member": "Cl", "note": "In HSE06 and r²SCAN the program warned that an end may lie above its minimum, which would make the barrier from it too low. In r²SCAN the path dips at least 0.09 eV under its end on that side of the top, so the barrier from that dip is higher.", "HSE06": -0.23, "HISS": -0.3, "r²SCAN": -0.28, "r²SCAN+rVV10": -0.28, "RPBE": -0.14}, {"member": "F", "note": "In HSE06 the step between the relaxed ends differs from its name, as Si211–O284 also breaks. The two paths differ in whether Si211–O284 changes, so some of the functionals' spread may come from that.", "HSE06": 0.39, "HISS": 0.43, "r²SCAN": 0.43, "r²SCAN+rVV10": 0.43, "RPBE": 0.35}, {"member": "H", "HSE06": 0.0, "HISS": -0.01, "r²SCAN": -0.08, "r²SCAN+rVV10": -0.09, "RPBE": 0.04}], "agreement": {"margin": 0.05, "all methods": {"on_each_member's_sign": {"agree": 2, "disagree": 0, "too_close_to_tell": 1}, "on_each_pair's_order": {"agree": 3, "disagree": 0}}, "HISS against HSE06": {"on_each_member's_sign": {"agree": 2, "disagree": 0, "too_close_to_tell": 1}, "on_each_pair's_order": {"agree": 3, "disagree": 0}, "mean_difference": -0.0133, "mean_absolute_difference_as_percent_of_the_mean_size": 19.4, "mean_absolute_difference_in_changes_between_members_as_percent_of_their_mean_size": 17.7}, "r²SCAN against HSE06": {"on_each_member's_sign": {"agree": 2, "disagree": 0, "too_close_to_tell": 1}, "on_each_pair's_order": {"agree": 3, "disagree": 0}, "mean_difference": -0.03, "mean_absolute_difference_as_percent_of_the_mean_size": 27.4, "mean_absolute_difference_in_changes_between_members_as_percent_of_their_mean_size": 19.4}, "r²SCAN+rVV10 against HSE06": {"on_each_member's_sign": {"agree": 2, "disagree": 0, "too_close_to_tell": 1}, "on_each_pair's_order": {"agree": 3, "disagree": 0}, "mean_difference": -0.0333, "mean_absolute_difference_as_percent_of_the_mean_size": 29.0, "mean_absolute_difference_in_changes_between_members_as_percent_of_their_mean_size": 21.0}, "RPBE against HSE06": {"on_each_member's_sign": {"agree": 2, "disagree": 0, "too_close_to_tell": 1}, "on_each_pair's_order": {"agree": 3, "disagree": 0}, "mean_difference": 0.03, "mean_absolute_difference_as_percent_of_the_mean_size": 27.4, "mean_absolute_difference_in_changes_between_members_as_percent_of_their_mean_size": 21.0}}}, {"quantity": "the top's height over the separated reactants, with the site neutral, any molecule in the gas and any carrier at the band edge of 4H-SiC, in eV", "methods_and_checks": [{"for": ["Cl", "F"], "about": "Plane-wave PAW DFT, with waves that fade out about a cutoff of 510 eV and end at 561, the one k-point (¼, ¼, ¼) and 0.01 eV of Gaussian smearing. A learned potential proposed each route, and r²SCAN and HSE06 each relaxed its ends and its elastic band, unless a member's note says otherwise. The other hybrids are single points on HSE06's path, and the other functionals on r²SCAN's. Each member has its own lowest route, so the partner atoms can differ, as well as what the series changes. A route has a start and an end. Each is this route's own local minimum, with the reactants or the products side by side, and their lowest form can lie well under it. A site alone was relaxed once from the clean stack's structure, with no search for lower forms. Against 10 measured activation energies of H₂'s reaction with dangling bonds and of the H's loss, with zero-point terms, HSE06 was 0.35 eV off on average (16% of their size). That missed our marks, but beat predicting no change between like cases. The others' mean misses were: HISS 0.36 eV (17%), r²SCAN 0.39 eV (18%). At the Si and Ge of a channel, its barriers counted from H₂ in the gas were on average 0.33 eV too low (21%), and its energies to free an H atom 0.48 eV too high (18%). Some of the measured barriers count from H₂ dissolved in the oxide, which could move that first error by 0.1 eV (6%) either way. Those are all in Si, SiGe, SiC or SiO₂, and no other material's, passivant's or step's energy was checked."}, {"for": ["H"], "about": "Plane-wave PAW DFT, with waves that fade out about a cutoff of 510 eV and end at 561, the one k-point (¼, ¼, ¼) and 0.01 eV of Gaussian smearing. A learned potential proposed each route, and r²SCAN and HSE06 each relaxed its ends and its elastic band, unless a member's note says otherwise. The other hybrids are single points on HSE06's path, and the other functionals on r²SCAN's. Each member has its own lowest route, so the partner atoms can differ, as well as what the series changes. A route has a start and an end. Each is this route's own local minimum, with the reactants or the products side by side, and their lowest form can lie well under it. Against 10 measured activation energies of H₂'s reaction with dangling bonds and of the H's loss, with zero-point terms, HSE06 was 0.35 eV off on average (16% of their size). That missed our marks, but beat predicting no change between like cases. The others' mean misses were: HISS 0.36 eV (17%), r²SCAN 0.39 eV (18%). At the Si and Ge of a channel, its barriers counted from H₂ in the gas were on average 0.33 eV too low (21%), and its energies to free an H atom 0.48 eV too high (18%). Some of the measured barriers count from H₂ dissolved in the oxide, which could move that first error by 0.1 eV (6%) either way. Those are all in Si, SiGe, SiC or SiO₂, and no other material's, passivant's or step's energy was checked."}], "members": [{"member": "Cl", "note": "In HSE06 and r²SCAN the program warned that an end may lie above its minimum, which would make the barrier from it too low. In r²SCAN the path dips at least 0.09 eV under its end on that side of the top, so the barrier from that dip is higher.", "HSE06": 1.87, "HISS": 1.86, "r²SCAN": 1.47, "r²SCAN+rVV10": 1.23, "RPBE": 2.18}, {"member": "F", "note": "In HSE06 the step between the relaxed ends differs from its name, as Si211–O284 also breaks. The two paths differ in whether Si211–O284 changes, so some of the functionals' spread may come from that.", "HSE06": 2.57, "HISS": 2.65, "r²SCAN": 2.33, "r²SCAN+rVV10": 2.06, "RPBE": 2.91}, {"member": "H", "HSE06": 1.89, "HISS": 1.92, "r²SCAN": 1.51, "r²SCAN+rVV10": 1.26, "RPBE": 2.14}], "agreement": {"margin": 0.05, "all methods": {"on_each_member's_sign": {"agree": 3, "disagree": 0}, "on_each_pair's_order": {"agree": 2, "disagree": 0, "too_close_to_tell": 1}}, "HISS against HSE06": {"on_each_member's_sign": {"agree": 3, "disagree": 0}, "on_each_pair's_order": {"agree": 2, "disagree": 0, "too_close_to_tell": 1}, "mean_difference": 0.0333, "mean_absolute_difference_as_percent_of_the_mean_size": 1.9, "mean_absolute_difference_in_changes_between_members_as_percent_of_their_mean_size": 12.9}, "r²SCAN against HSE06": {"on_each_member's_sign": {"agree": 3, "disagree": 0}, "on_each_pair's_order": {"agree": 2, "disagree": 0, "too_close_to_tell": 1}, "mean_difference": -0.34, "mean_absolute_difference_as_percent_of_the_mean_size": 16.1, "mean_absolute_difference_in_changes_between_members_as_percent_of_their_mean_size": 22.9}, "r²SCAN+rVV10 against HSE06": {"on_each_member's_sign": {"agree": 3, "disagree": 0}, "on_each_pair's_order": {"agree": 2, "disagree": 0, "too_close_to_tell": 1}, "mean_difference": -0.593, "mean_absolute_difference_as_percent_of_the_mean_size": 28.1, "mean_absolute_difference_in_changes_between_members_as_percent_of_their_mean_size": 18.6}, "RPBE against HSE06": {"on_each_member's_sign": {"agree": 3, "disagree": 0}, "on_each_pair's_order": {"agree": 2, "disagree": 0, "too_close_to_tell": 1}, "mean_difference": 0.3, "mean_absolute_difference_as_percent_of_the_mean_size": 14.2, "mean_absolute_difference_in_changes_between_members_as_percent_of_their_mean_size": 12.9}}}]}